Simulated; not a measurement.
{"formula": "GaCl2F", "space_group": "Pnna", "property": "band gap", "method": {"name": "HSE06, without phonons or spin–orbit coupling, but for the values that name the coupling", "program": "dft"}, "notes": ["Coordinates of k are in the reciprocal axes of the conventional cell."], "values": {"band_gap_eV": 5.37, "gap_type": "indirect, but nearly direct", "valence_top_at": "zone-boundary point k = (0.5, 0.5, 0.5)", "conduction_bottom_at": "Γ", "least_direct_gap_eV": 5.39, "least_direct_gap_at": "Γ", "band_gap_with_spin_orbit_eV": 5.37}, "structure": {"cell": {"a": 5.857, "b": 4.535, "c": 14.476}, "sites": [["Ga", "4c", 0.25, 0, 0.1602], ["Cl", "8e", -0.0123, 0.2495, 0.0994], ["F", "4d", 0.3807, 0.25, 0.25]], "relaxed_in": "r²SCAN+rVV10", "starting_structure": "a calculated one from the Alexandria database"}, "ground_state": {"method": "r²SCAN+rVV10", "program": "dft", "energy_above_hull_meV_per_atom": 57, "band_gap_eV": 4.39, "magnetic_order": "none"}, "notes_on_the_results": {"notes": ["Spin–orbit coupling doesn't change the gap in r²SCAN on this structure, and so is taken not to change HSE06's."], "on_the_method": {"known_error": "In our tests on ten ionic halides to which it gave 4 to 6 eV, HSE06 was 1.1 to 2.6 eV narrower than the measured band gap."}}, "run_times": {"this_property": ["HSE06 single point with band energies (16 atoms, 18 k-points, bands at 6 k-points): 22 s on 16 vCPUs (Intel Xeon).", "r²SCAN single point, 2 runs (16 atoms): 16 s (24 k-points) and 32 s (100 k-points) on 4 vCPUs (Intel Xeon).", "r²SCAN single point with band energies (16 atoms, 24 k-points, bands at 57 k-points): 17 s on 16 vCPUs (Intel Xeon).", "r²SCAN single point with band energies (16 atoms, 24 k-points, bands at 14 k-points): 22 s on 4 vCPUs (Intel Xeon).", "r²SCAN+SOC single point with band energies (16 atoms, 24 k-points, with a search for the band edges over many further k-points): 19 s on 16 vCPUs (Intel Xeon).", "Together these used 20 vCPU-minutes.", "Of these, the runs added for a study of the band edges with spin–orbit coupling (methods run: r²SCAN, r²SCAN+SOC) used 14 vCPU-minutes.", "A calculation may also rest on runs that weren't added for it."]}}